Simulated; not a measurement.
{"property": "hyperfine couplings of a paramagnetic defect, as ESR and ENDOR would see them", "host": "hexagonal La₂O₃", "formula": "La2O3", "defect": "Sn on a site of La", "symbol": "Sn_La", "charge": -2, "spin_S": "1/2", "method": "Every coupling is calculated by DFT, and not measured, in the plane-wave PAW program VASP 6.6.1 (a patched build), with the tensors as in Szász, Hornos, Marsman and Gali (Phys. Rev. B 88, 075202). Each is under its method's name: the screened hybrid HSE06; DD-PBE0, an unscreened hybrid with a share of 1/ε∞ = 0.225 of exact exchange (with ε∞ from r²SCAN in our DFT code); the meta-GGA r²SCAN; or the GGA PBEsol. With less exact exchange a trapped carrier tends to spread further. The cell has 120 sites, on r²SCAN's lattice from our DFT code, with the Γ point alone, a cutoff of 400 eV and the PAW files La_GW, O and Sn_d_GW. The starting structure and the spin came from an earlier search over sites, shapes and spins, in r²SCAN and HSE06 in our DFT code. HSE06 relaxed it at that spin, aiming at forces under 0.05 eV/Å. Each method was then made self-consistent at that one structure and spin, from HSE06's orbitals. The contact term includes VASP's perturbative term for the core's polarisation at O, which VASP finds with a GGA's potential in every method. It leaves out the frozen core's polarisation at La and Sn. No quadrupole coupling is given for La, as the field gradient there depends too much on the PAW file or on spin–orbit coupling. The calculation is scalar-relativistic, with no spin–orbit coupling, and so has no g shift and no orbital term. It has no vibrations either. Nuclear spins, moments and abundances are from EasySpin's table, after Stone (IAEA INDC(NDS)-0658 and 0650).", "lab_check": "For nuclei other than transition-metal guests' own, the method passed its check against 73 measured couplings of 45 centres: HSE06's median error in a coupling's size was 7%, with 65 within 30%. DD-PBE0's was 7%, r²SCAN's 10% and PBEsol's 19%. HSE06's median error in 16 measured quadrupole couplings' sizes was 8%, and 58 of 71 centres had the point group of their source's model. Signs weren't checked, and many of the measured values were read from abstracts or from others' tables. Another 8 measured centres have no finished calculation.", "known_error": "In tests in HSE06 on a few centres, the largest coupling of the atom with the most spin changed by up to 7% in a cell twice as large (5 centres, in SiC, AlN, Si₃N₄ and HfO₂), by up to 3% with a higher cutoff and finer grids (9 centres), and by under 1% when relaxed further (10). In the first two of those tests, weaker couplings changed by up to 11% and 6%. All of those were at the Γ point. For five more centres in smaller cells of InGaZnO₄, In₂O₃ and ZnO, three of them at a mean-value point, the higher cutoff and finer grids changed none by over 4%. In narrower gaps the spin reaches further, and the errors are larger: for Se⁺ in Si, in PBEsol, 512 sites on a mesh changed the nearest Si's coupling by about 20%, and a weaker one by over a factor of two. Each PAW file was tested on a few small radicals or free ions, against all-electron X2C in PySCF in the same functional, with the coupling's operator by our own code. Each isotope below has VASP's error in a for the worst test with s-like spin, and for the worst with pure p or d spin, whose a comes from polarisation alone, where there was such a test. Those errors are percentages of the all-electron HSE06 value, and a positive one lies on the side away from zero. With p or d spin, much of r²SCAN's and PBEsol's difference from HSE06 in a is this error in the core's treatment, so b and the atoms' spins compare the functionals more fairly. The field gradients weren't tested in that way. Quadrupole couplings of B, Zn, Ga, Ge and In may be somewhat off. Searching 47 defects again, with three times the random moves, found a state that was over 0.1 eV lower at 5 of their 154 stable charges (3%), all in oxides.", "definitions": "Couplings are for H = S·A·I, with the state's whole spin S, and include the sign of the isotope's magnetic moment. The isotropic part a is the contact term. The axial part b is half of the dipolar principal value of largest size, so an axial tensor has a + 2b along its axis and a − b across it. At g = 2, 28.0 MHz splits a line by 1 mT. Vzz is the electric field gradient's principal value of largest size, and η is |Vxx − Vyy|/|Vzz|. In the methods other than HSE06, b and Vzz are from the principal values whose axes lie nearest to HSE06's. An atom's spin is the net spin, in electrons, of all the space that is nearer to it than to any other atom, so a vacancy's is shared among its neighbours. The parts by angular momentum are those within its PAW sphere, which misses much of a diffuse orbital and can take in some of a neighbour's. Places are in Å from the defect's middle. They and the axes are in the Cartesian frame of the primitive cell below. A small v is a vacancy.", "notes": ["In the search this charge was never the lowest, at any Fermi level in the gap, so it would be seen only out of equilibrium, as after light or irradiation."], "structure_in_HSE06": {"in_words": "One Sn lies 0.59 Å from a 7-fold site of La, with 3 O at 2.27 to 2.31 Å. Of the host's other atoms, these have drawn together: O–La from 3.68 to 2.58 Å.", "atoms_as_element_x_y_z_spin": ["Sn 0.00 0.00 0.00 0.41", "O -1.56 -0.92 1.37 0.04", "O 0.53 -2.16 -0.60 0.08", "O -1.61 1.55 -0.59 0.08", "O 2.58 1.49 -0.79 0.00", "O 2.77 -1.06 1.62 0.02", "O 0.49 2.96 1.61 0.02", "O 0.55 0.33 -3.40 0.06", "La -3.49 0.24 -0.01 0.01", "La -1.53 -3.16 -0.02 0.01", "La 0.59 -1.95 2.96 0.01", "La -1.44 1.52 2.99 0.01", "La -1.51 1.42 -3.03 0.05", "La 0.48 -2.01 -3.04 0.05", "O 0.50 0.34 3.62 0.02"]}, "spin_on_all_atoms_by_element": {"HSE06": {"La": 0.18, "O": 0.41, "Sn": 0.41}, "DD-PBE0": {"La": 0.18, "O": 0.41, "Sn": 0.41}, "r²SCAN": {"La": 0.2, "O": 0.4, "Sn": 0.4}, "PBEsol": {"La": 0.24, "O": 0.41, "Sn": 0.35}}, "isotopes": {"¹¹⁹Sn": {"I": "1/2", "γ/2π_MHz/T": -15.966, "natural_abundance_percent": 8.59, "tests_on_radicals": {"with s-like spin": {"all_electron_a_in_HSE06_MHz": -4108, "VASP's_error_percent": {"HSE06": -2, "r²SCAN": -3, "PBEsol": 4}}, "with pure p spin": {"all_electron_a_in_HSE06_MHz": -1134, "VASP's_error_percent": {"HSE06": -9, "r²SCAN": -22, "PBEsol": 8}}, "VASP's_error_in_b_in_HSE06_percent": 0}}, "¹⁷O": {"I": "5/2", "γ/2π_MHz/T": -5.774, "Q_barn": -0.0256, "natural_abundance_percent": 0.038, "tests_on_radicals": {"with s-like spin": {"all_electron_a_in_HSE06_MHz": -275, "VASP's_error_percent": {"HSE06": 3, "r²SCAN": 15, "PBEsol": 6}}, "with pure p spin": {"all_electron_a_in_HSE06_MHz": -58.8, "VASP's_error_percent": {"HSE06": 5, "r²SCAN": 69, "PBEsol": 19}}, "VASP's_error_in_b_in_HSE06_percent": 2}}, "¹³⁹La": {"I": "7/2", "γ/2π_MHz/T": 6.061, "Q_barn": 0.2, "natural_abundance_percent": 99.91, "tests_on_radicals": {"with pure d spin": "none", "with s-like spin": {"all_electron_a_in_HSE06_MHz": 2920, "VASP's_error_percent": {"HSE06": -8, "r²SCAN": -11, "PBEsol": -17}}, "VASP's_error_in_b_in_HSE06_percent": -2}}}, "about_the_shells": "No symmetry was imposed on the runs. The approximate point group has those of the crystal's operations that keep the nearby atoms within 0.07 Å (0.2 Å in a flexible network, if its bonds match), and the main spins and their couplings within 15%, in HSE06 or on a mesh if one was run. Spins and tensors are averaged over it, since the supercell and its k-point often have less symmetry than the defect. Where they split like nuclei by more than that, the group found is too low. A shell is the nuclei of one element that lie about as far from the defect's middle and whose principal values match within about 5% of the largest, by symmetry or by chance. Its values are their mean, and its place, neighbours and axis are those of one of them. Only the defect's own atoms, those with the most spin and the most strongly coupled are given, and none that lies nearly as close to the defect's image in the next cell. The values are for one frozen structure, whose spin can be gathered on fewer atoms than ESR finds. A real centre that hops or tunnels between like distortions shows their average, and one on another of the host's sites may differ.", "approximate_point_group": "C1", "shells": [{"nucleus": "¹¹⁹Sn", "count": 1, "role": "the defect's own and the one with the most spin in HSE06", "place_Å": "0.00 0.00 0.00", "neighbours": "3 O at 2.27 to 2.31 Å", "spin_on_each_atom": {"HSE06": 0.411, "DD-PBE0": 0.406, "r²SCAN": 0.397, "PBEsol": 0.353}, "spin_in_its_sphere_in_HSE06": {"s": -0.009, "p": 0.215, "d": 0.008, "f": 0.002}, "isotropic_a_MHz": {"HSE06": 864, "DD-PBE0": 846, "r²SCAN": 1349, "PBEsol": 486}, "axial_b_MHz": {"HSE06": -407, "DD-PBE0": -402, "r²SCAN": -398, "PBEsol": -346}, "principal_values_in_HSE06_MHz": [1278, 1264, 49.8], "axis_of_b_in_HSE06": "0.40 0.22 0.89"}, {"nucleus": "¹⁷O", "count": 2, "place_Å": "-1.61 1.55 -0.59", "from_the_nearest_atom_with_the_most_spin_Å": 2.31, "neighbours": "1 Sn at 2.31 Å and 3 La at 2.31 to 2.45 Å", "spin_on_each_atom": {"HSE06": 0.081, "DD-PBE0": 0.081, "r²SCAN": 0.079, "PBEsol": 0.076}, "spin_in_its_sphere_in_HSE06": {"s": 0.003, "p": 0.045}, "isotropic_a_MHz": {"HSE06": -20.8, "DD-PBE0": -20.2, "r²SCAN": -23.5, "PBEsol": -14.9}, "core's_part_of_a_in_HSE06_MHz": 7.68, "axial_b_MHz": {"HSE06": -9.68, "DD-PBE0": -9.67, "r²SCAN": -9.74, "PBEsol": -8.57}, "principal_values_in_HSE06_MHz": [-40.1, -11.6, -10.6], "axis_of_b_in_HSE06": "-0.39 0.85 0.35", "quadrupole_coupling_eQVzz/h_MHz": {"HSE06": -1.75, "DD-PBE0": -1.76, "r²SCAN": -1.79, "PBEsol": -1.75}, "η_in_HSE06": 0.7}, {"nucleus": "¹³⁹La", "count": 1, "place_Å": "-1.51 1.42 -3.03", "from_the_nearest_atom_with_the_most_spin_Å": 3.67, "neighbours": "7 O at 2.34 to 3.05 Å", "spin_on_each_atom": {"HSE06": 0.047, "DD-PBE0": 0.048, "r²SCAN": 0.05, "PBEsol": 0.056}, "spin_in_its_sphere_in_HSE06": {"s": 0.001, "p": 0.002, "d": 0.012, "f": 0.005}, "isotropic_a_MHz": {"HSE06": 23.6, "DD-PBE0": 23.8, "r²SCAN": 25.8, "PBEsol": 29.7}, "axial_b_MHz": {"HSE06": 4.64, "DD-PBE0": 4.78, "r²SCAN": 5.15, "PBEsol": 5.08}, "principal_values_in_HSE06_MHz": [32.9, 19.8, 18.1], "axis_of_b_in_HSE06": "-0.31 0.84 -0.45"}, {"nucleus": "¹³⁹La", "count": 1, "place_Å": "0.48 -2.01 -3.04", "from_the_nearest_atom_with_the_most_spin_Å": 3.67, "neighbours": "7 O at 2.34 to 3.04 Å", "spin_on_each_atom": {"HSE06": 0.046, "DD-PBE0": 0.046, "r²SCAN": 0.048, "PBEsol": 0.054}, "spin_in_its_sphere_in_HSE06": {"s": 0.001, "p": 0.002, "d": 0.011, "f": 0.005}, "isotropic_a_MHz": {"HSE06": 19.6, "DD-PBE0": 19.8, "r²SCAN": 21.9, "PBEsol": 25.0}, "axial_b_MHz": {"HSE06": 4.75, "DD-PBE0": 4.88, "r²SCAN": 5.27, "PBEsol": 5.24}, "principal_values_in_HSE06_MHz": [29.1, 15.7, 14.0], "axis_of_b_in_HSE06": "-0.56 0.68 0.48"}, {"nucleus": "¹³⁹La", "count": 2, "place_Å": "2.54 -3.12 0.02", "from_the_nearest_atom_with_the_most_spin_Å": 4.03, "neighbours": "7 O at 2.32 to 2.81 Å", "spin_on_each_atom": {"HSE06": 0.005, "DD-PBE0": 0.005, "r²SCAN": 0.006, "PBEsol": 0.007}, "spin_in_its_sphere_in_HSE06": {"p": 0.001, "d": 0.003, "f": 0.001}, "isotropic_a_MHz": {"HSE06": 16.5, "DD-PBE0": 16.8, "r²SCAN": 19.2, "PBEsol": 19.0}, "axial_b_MHz": {"HSE06": 2.32, "DD-PBE0": 2.34, "r²SCAN": 2.39, "PBEsol": 2.47}, "principal_values_in_HSE06_MHz": [21.2, 14.4, 14.1], "axis_of_b_in_HSE06": "0.89 0.00 0.45"}, {"nucleus": "¹⁷O", "count": 1, "place_Å": "0.55 0.33 -3.40", "from_the_nearest_atom_with_the_most_spin_Å": 3.46, "neighbours": "4 La at 2.34 to 2.58 Å", "spin_on_each_atom": {"HSE06": 0.057, "DD-PBE0": 0.057, "r²SCAN": 0.055, "PBEsol": 0.053}, "spin_in_its_sphere_in_HSE06": {"s": 0.001, "p": 0.02}, "isotropic_a_MHz": {"HSE06": -11.2, "DD-PBE0": -11.0, "r²SCAN": -12.4, "PBEsol": -7.73}, "core's_part_of_a_in_HSE06_MHz": 3.36, "axial_b_MHz": {"HSE06": -4.38, "DD-PBE0": -4.4, "r²SCAN": -4.48, "PBEsol": -3.74}, "principal_values_in_HSE06_MHz": [-20.0, -6.95, -6.76], "axis_of_b_in_HSE06": "-0.26 -0.16 0.95", "quadrupole_coupling_eQVzz/h_MHz": {"HSE06": -1.1, "DD-PBE0": -1.13, "r²SCAN": -1.15, "PBEsol": -1.21}, "η_in_HSE06": 0.18}, {"nucleus": "¹⁷O", "count": 1, "place_Å": "2.77 -1.06 1.62", "from_the_nearest_atom_with_the_most_spin_Å": 3.38, "neighbours": "5 La at 2.39 to 2.88 Å", "spin_on_each_atom": {"HSE06": 0.022, "DD-PBE0": 0.022, "r²SCAN": 0.023, "PBEsol": 0.022}, "spin_in_its_sphere_in_HSE06": {"s": 0.001, "p": 0.012}, "isotropic_a_MHz": {"HSE06": -8.7, "DD-PBE0": -8.55, "r²SCAN": -9.4, "PBEsol": -6.56}, "core's_part_of_a_in_HSE06_MHz": 1.87, "axial_b_MHz": {"HSE06": -2.31, "DD-PBE0": -2.34, "r²SCAN": -2.53, "PBEsol": -2.35}, "principal_values_in_HSE06_MHz": [-13.3, -6.43, -6.36], "axis_of_b_in_HSE06": "0.75 -0.47 0.47", "quadrupole_coupling_eQVzz/h_MHz": {"HSE06": 1.54, "DD-PBE0": 1.52, "r²SCAN": 1.35, "PBEsol": 1.32}, "η_in_HSE06": 0.27}, {"nucleus": "¹⁷O", "count": 1, "place_Å": "0.49 2.96 1.61", "from_the_nearest_atom_with_the_most_spin_Å": 3.41, "neighbours": "5 La at 2.40 to 2.83 Å", "spin_on_each_atom": {"HSE06": 0.021, "DD-PBE0": 0.021, "r²SCAN": 0.021, "PBEsol": 0.021}, "spin_in_its_sphere_in_HSE06": {"s": 0.001, "p": 0.011}, "isotropic_a_MHz": {"HSE06": -8.31, "DD-PBE0": -8.19, "r²SCAN": -8.95, "PBEsol": -6.38}, "core's_part_of_a_in_HSE06_MHz": 1.71, "axial_b_MHz": {"HSE06": -2.13, "DD-PBE0": -2.16, "r²SCAN": -2.33, "PBEsol": -2.15}, "principal_values_in_HSE06_MHz": [-12.6, -6.22, -6.16], "axis_of_b_in_HSE06": "0.03 0.89 0.46", "quadrupole_coupling_eQVzz/h_MHz": {"HSE06": 1.45, "DD-PBE0": 1.43, "r²SCAN": 1.26, "PBEsol": 1.24}, "η_in_HSE06": 0.28}], "agreement_between_methods": {"about": "Each is against HSE06. The overlap is 1 − Σ|s − s′|/Σ(|s| + |s′|) over all atoms, and is 1 where their spins are the same. The counts and the mean are over the shells above that have a principal value of 5 MHz or more in HSE06, and the mean is of the changes' sizes, in the principal value whose axis lies nearest to that of HSE06's largest. DD-PBE0 has nearly HSE06's share of exact exchange in this host, so their agreement is little test.", "DD-PBE0": {"overlap_of_the_atoms'_spins": 0.99, "shells_with_the_same_sign_of_a": "8 of 8", "same_strongest_shell": true, "mean_change_in_the_largest_principal_value_percent": 1}, "r²SCAN": {"overlap_of_the_atoms'_spins": 0.98, "shells_with_the_same_sign_of_a": "8 of 8", "same_strongest_shell": true, "mean_change_in_the_largest_principal_value_percent": 13}, "PBEsol": {"overlap_of_the_atoms'_spins": 0.93, "shells_with_the_same_sign_of_a": "8 of 8", "same_strongest_shell": true, "mean_change_in_the_largest_principal_value_percent": 21}}, "host_crystal": {"space_group": "P-3m1", "primitive_cell_Å": ["3.9352 0.0000 0.0000", "-1.9676 3.4080 0.0000", "0.0000 0.0000 6.1270"], "supercell_matrix": [[2, 4, 0], [2, -2, 0], [-1, -2, -2]], "nearest_image_Å": 13.6}, "run_times": ["a rough start in PBEsol or PBEsol+U, an HSE06 relaxation, and the couplings in HSE06 and then in the three other methods, in VASP (120 atoms): 7,987 s on 16 vCPUs (Intel Xeon)."]}